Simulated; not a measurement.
{"formula": "BaRuAuP", "space_group": "P4/nmm", "property": "optical response and colour of a metal", "method": {"name": "r²SCAN", "program": "dft", "known_error": "In our tests on 21 metals, its reflectance near 633 nm missed the measured one by 4 percentage points in the median, but by 19 to 28 in copper, TiN and AuAl₂, and in an earlier test by 38 in VN."}, "notes": ["The spectrum is that of independent particles, without local fields or spin–orbit coupling. The free electrons' damping isn't calculated, but taken as 0.1 eV. The transitions between bands are smeared by 0.1 eV, and their lifetimes, which would smooth peaks and dips, are left out.", "A reflectance is a flat surface's at normal incidence, and the colour is that of its mirror reflection in daylight. They and ε are means over polarisations. The film is free-standing and has that mean ε, and the sunlight is AM1.5G. The sphere is far smaller than the wavelength, and a value for a range is a mean over photon energy. The dip is the lowest clear local minimum from 390 to 750 nm, and its place is only rough.", "r²SCAN puts the filled d bands of Au too high, so any transitions from them begin too low, in a true metal by some tenths of an eV.", "The lowest plasmon is taken as the first energy at which ε₁ rises through zero with an ε₂ under 2, or under 5 if that zero is sharp. The strongest peak of energy loss can lie far higher. Over 8 eV ε₁ often grazes zero, so the plasmon can be many eV wide, and another zero could have counted. Its energy hasn't been tested against measurement."], "values": {"unscreened_plasma_energy_of_free_electrons_eV": 3.47, "least_unscreened_plasma_energy_over_polarisations_eV": 1.81, "polarisation_of_plasmon_and_onset": "across c", "lowest_plasmon_eV": 12.05, "interband_onset_eV": null, "reflectance_percent": {"450 nm": 32, "550 nm": 41, "633 nm": 47, "650 nm": 46}, "permittivity_at_633_nm": {"ε1": 1.3, "ε2": 13}, "dip_in_reflectance": {"wavelength_nm": 460, "reflectance_percent": 32}, "interband_ε2": {"0.5 eV": 26, "0.75 eV": 40, "1 eV": 24, "1.25 eV": 13, "1.5 eV": 11, "2 eV": 13, "3 eV": 10, "5 eV": 6.7}, "colour_CIELAB": {"L*": 71, "a*": 1, "b*": 10, "C*": 10}, "sunlight_absorbed_by_an_opaque_piece_percent": 52, "daylight_through_a_10_nm_film_percent": 39, "width_of_hyperbolic_range_eV": 0.0, "absorption_of_a_small_sphere_in_water_um2_per_um3": {"400 to 700 nm": 20, "700 to 1350 nm": 7.1}, "mean_interband_ε2_from_800_to_2500_nm": 23}, "structure": {"origin_choice": 2, "cell": {"a": 4.025, "c": 11.32}, "sites": [["Ba", "2c", 0.25, 0.25, 0.2604], ["Ru", "2a", 0.75, 0.25, 0], ["Au", "2b", 0.75, 0.25, 0.5], ["P", "2c", 0.25, 0.25, 0.8982]], "relaxed_in": "r²SCAN", "starting_structure": "a calculated one from the Alexandria database"}, "ground_state": {"method": "r²SCAN", "program": "dft", "energy_above_hull_meV_per_atom": 83, "magnetic_order": "none"}, "notes_on_the_results": {"notes": ["The free electrons' plasma energy is 3.47 eV (4.1 across c and 1.8 along c). The plasmon is given for light polarised across c, where the crystal conducts best. That polarisation's ε₁ first rises through zero at 0.65 eV, but with an ε₂ of 46 that is too damped to count as a plasmon. The lowest zero that is sharp, or has little loss, is the plasmon at 12.05 eV.", "Up to 8 eV, the mean ε₂ of the transitions between bands has local peaks of 42 at 0.8 eV, 10 at 3.0 eV and 6.8 at 5.1 eV. For light polarised across c, the ε₂ of the transitions between bands is already over 1 at 0.3 eV, the lowest energy that is looked at, so no onset is given. A clear window, in which it stays under 1 just above the plasmon, is looked for only where the plasmon lies under 5 eV.", "At 633 nm, by axis, ε is −1.1 + 13i across c and 6.0 + 13i along c. Depending on the polarisation, it reflects 49% across c and 42% along c, a contrast of 7 points.", "Between 0.5 and 5 eV, a small sphere of it in water absorbs with its most prominent peak at 4.18 eV, where its cross-section for each volume is 56 μm² per μm³ and ε is −1.4 + 5.2i for the polarisation that absorbs most. The sphere's plasmon needs ε₁ near −3.5 and a small ε₂.", "From 0.75 eV to 2.60 eV, ε₁ is negative for one polarisation and positive for another, and that is the widest of several such stretches. But to count as hyperbolic it has to be larger in size than ε₂ in both, and no such range is 0.05 eV wide. Within that stretch it comes nearest at 1.12 eV, where ε is −18 + 23i across c and 7.0 + 8.0i along c."]}, "run_times": {"this_property": ["r²SCAN single point with independent-particle optics (8 atoms, 324 k-points, 162-point k-mesh for the optics, 124 bands, k·p interpolation between the k-points): 77 s on 4 vCPUs (Intel Xeon)."]}}